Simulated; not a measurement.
{"formula": "CaLaAl3O7", "space_group": "P2_1", "property": "band gap under pressure", "method": {"name": "r²SCAN, from cells of slightly less and more volume with the shape and atoms relaxed, at 0 K", "program": "dft", "known_error": "In our tests of r²SCAN on nine mostly stiff crystals without moments, the gap's dE/d ln V was on average 1.0 eV from the measured one and its dE/dP 7 meV per GPa, though a soft crystal's error per GPa can be many times that."}, "notes": ["The remaining notes are on the crystal's structure and ground state.", "The gap in r²SCAN is typically 20 to 30% too narrow, by our tests."], "caution": "The crystal's structure or ground state is in some doubt; see the notes after the results.", "structure": {"cell": {"a": 5.158, "b": 7.807, "c": 7.796, "beta": 90.33}, "sites": [["Ca", "2a", 0.0209, 0, 0.4196], ["La", "2a", 0.0043, 0.6762, 0.0959], ["Al", "2a", 0.4636, 0.194, 0.5991], ["Al", "2a", 0.4579, 0.4813, 0.8853], ["Al", "2a", 0.5007, 0.8364, 0.757], ["O", "2a", 0.2064, 0.9734, 0.1057], ["O", "2a", 0.2004, 0.6922, 0.3877], ["O", "2a", 0.3109, 1.0043, 0.6728], ["O", "2a", 0.298, 0.4148, 0.0762], ["O", "2a", 0.3174, 0.233, 0.4002], ["O", "2a", 0.3061, 0.6799, 0.8534], ["O", "2a", 0.3183, 0.3487, 0.7311]], "relaxed_in": "r²SCAN", "starting_structure": "a calculated one from the Materials Project"}, "values": {"gap_slope_with_pressure_meV_per_GPa": 21.4, "gap_slope_with_log_volume_eV": -2.54, "least_direct_gap_slope_with_log_volume_eV": -2.43, "hydrostatic_bulk_modulus_GPa": 119}, "ground_state": {"method": "r²SCAN", "program": "dft", "energy_above_hull_meV_per_atom": 10, "band_gap_eV": 5.01, "magnetic_order": "none"}, "notes_on_the_results": {"notes": ["With 2% less and more volume (steps of 0.02 in ln V), and the shape and atoms relaxed, the pressure changes by +2.48 and −2.28 GPa, which is a bulk modulus of 119 GPa. Each 1% of volume changes a by 0.38%, b by 0.31% and c by 0.32%, and the angles too.", "The r²SCAN gap changes by +48 meV when squeezed and by −53 meV when stretched, so dE/d ln V is −2.54 eV and dE/dP is 21.4 meV per GPa.", "The least direct gap changes by +45 meV when squeezed and by −52 meV when stretched, so its dE/d ln V is −2.43 eV and its dE/dP is 20.4 meV per GPa.", "The remaining notes are on the crystal's structure and ground state.", "Learned potentials relaxed some other structures of this formula and put them higher, and DFT didn't calculate them, so one may still be lower."]}, "run_times": {"this_property": ["r²SCAN relaxation in a fixed cell, 7 runs (24 atoms, 126 k-points): from 30 s (3 steps) to 53 s (5 steps) on 16 vCPUs (AMD EPYC), summing to 4.8 min.", "r²SCAN single point with band energies, 3 runs (24 atoms): from 19 s (36 k-points, bands at 53 k-points) to 20 s (24 k-points, bands at 57 k-points) on 16 vCPUs (AMD EPYC), summing to 59 s.", "Together these used 93 vCPU-minutes."]}}